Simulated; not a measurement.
{"formula": "Rb2Mn3S4", "space_group": "Ibam", "property": "magnetocrystalline anisotropy and orbital moments", "method": {"name": "r²SCAN with spin–orbit coupling, in the projected form, by second variation, without the spins' canting", "program": "dft", "known_error": "On insulators with first-row d³ or high-spin d⁵ ions in our tests, it missed the measured anisotropy by up to 0.35 meV per magnetic atom. On eight of those in the DFT code, second variation missed by up to 0.13 meV, which was half of that crystal's measured value, and gave the wrong sign for one with a tiny anisotropy. r²SCAN has no unique form for spins that can tilt. On 60 random magnets with small cells, in the DFT code but with older PAW data and coarser k-meshes, the spin–orbit part in its multicollinear form, which we trust less, differed from the projected form's by a median of 21%, and had the other sign for 6."}, "notes": ["These values belong to the calculated collinear order, which may well not be the real one, and another order would have others.", "The anisotropy is for 0 K, and includes the dipolar energy. We haven't tested the orbital moments against measurements.", "The remaining notes are on the crystal's structure and ground state.", "Without a U, the gap in r²SCAN+rVV10 of a compound with moments on an open d shell can be several times too narrow.", "r²SCAN+rVV10 can choose the wrong magnetic order, or give one to a crystal that really has none."], "caution": "Some of these results are doubtful; see the notes after them.", "values": {"anisotropy_constant_MJ_per_m3": 0.14, "anisotropy_energy_meV_per_magnetic_atom": 0.063, "easy_axis": "c", "hard_axis": "b", "direction_is_clear_of_the_known_error": false, "orbital_moments_μB": {"spins along c": {"Mn1": 0.006, "Mn2": 0.006}, "spins along a": {"Mn1": 0.005, "Mn2": 0.006}}}, "structure": {"cell": {"a": 5.724, "b": 11.17, "c": 13.526}, "sites": [["Rb", "8j", 0.2331, 0.3797, 0], ["Mn", "4a", 0, 0, 0.25], ["Mn", "8g", 0, 0.2626, 0.25], ["S", "16k", 0.2268, 0.1325, 0.1485]], "relaxed_in": "r²SCAN+rVV10", "starting_structure": "a calculated one from the Materials Project"}, "ground_state": {"method": "r²SCAN+rVV10", "program": "dft", "energy_above_hull_meV_per_atom": 0, "magnetic_order": "antiferromagnetic"}, "notes_on_the_results": {"notes": ["In the calculated order, spins are opposed in all of the Mn2–Mn2 pairs at 2.88 Å and in all of the Mn1–Mn2 pairs at 2.93 Å. An element's sites are numbered as they come in the structure. The real crystal's pattern can be another.", "Spin–orbit coupling is added to the collinear state by second variation. In r²SCAN the spin moments within atomic spheres are Mn1 ±4.08, Mn2 ±3.95 μB. Without spin–orbit coupling, and on a rough k-mesh, the gap is about 2.2 eV.", "The easiest direction comes out as c. Spins along a cost 0.063 meV per magnetic atom more, and along b, the hardest, 0.074. The barrier between the first two is K = 0.141 MJ/m³. In our tests on insulators semilocal functionals have missed by as much as this K, so which direction is easiest is in some doubt.", "In meV per magnetic atom, the energy along a less that along c is made of +0.0257 from spin–orbit coupling in second variation and +0.0377 from the dipolar fields between the atoms (without a sample's shape). Half the change in each element's spin–orbit energy is Rb +0.0010, Mn +0.0187, S +0.0061. That splits what two elements cause together equally between them, and would add up to the first part if second order were exact.", "Orbital moments are means over a site's atoms, projected on orthogonalised (Löwdin) atomic orbitals, in second variation, and positive where parallel to the atom's spin.", "The dipolar part is summed over the spin density of the run without spin–orbit coupling. It leaves out each atom's field on itself, taking an atom to be all the points that lie nearest to it. With touching spheres as the atoms, it would be +0.0398 meV per magnetic atom, in place of +0.0377.", "In its projected form, r²SCAN sees the spin density only along the direction that is being tested, so a tilt of the spins away from that direction has no exchange field. Symmetry lets the spins cant when they lie along some of these directions. The projected form leaves out the energy of that canting, which can exceed the whole anisotropy, and reverse its sign. Second variation in the multicollinear form, which includes canting but can also give an ion a false anisotropy, above all one of spin ½, would make the whole energy along a less that along c +0.063 meV per magnetic atom, in place of +0.063.", "The finest k-mesh has 192 points, with a smearing of 0.05 eV. The directions are compared by their free energies at that smearing. The PAW data and the cutoff, of 528 eV, are the defaults of the DFT code.", "The remaining notes are on the crystal's structure and ground state.", "Only estimates put some other structures of this formula higher, so one may still be lower. They rest partly on a stored DFT result in the DFT code's r²SCAN, shifted by a fit to the scale of the DFT code's r²SCAN+rVV10, and partly on a structure that a learned potential relaxed, and DFT didn't."]}, "run_times": {"this_property": ["r²SCAN single point (18 atoms, 24 k-points, spin-polarised): 35 s on 4 vCPUs (Intel Xeon).", "NumPy and SciPy, dipolar sum over the spin density: 25 s on 4 vCPUs (Intel Xeon).", "r²SCAN single point with force-theorem magnetic anisotropy, continued from the converged state, 3 runs (18 atoms, 24 k-points, spin-polarised): from 1.7 min to 6.2 min (192-point k-mesh for the non-self-consistent bands) on 4 vCPUs (Intel Xeon), summing to 12 min.", "Together these used 52 vCPU-minutes."]}}